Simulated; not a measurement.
{"formula": "Cr5Mn", "space_group": "Cmmm", "property": "magnetic moments under pressure", "method": {"name": "r²SCAN, from cells of slightly less and more volume with the shape and atoms relaxed, at 0 K", "program": "dft", "known_error": "In our tests of r²SCAN on three strongly magnetic metals, the net moment's fall with pressure was within 12% of the measured one in two of them, but three times too small in YFe₂, and in 29 crystals whose d ln m/d ln V was 1 or more, another meta-GGA found no magnetic order in half, and typically differed by a factor of two in the rest."}, "notes": ["r²SCAN can give V, Cr or Mn moments that are too large, or that the real metal lacks, and may then make it far too soft. In one test, on ten metals in which a third or more of the atoms were of those elements and had at least 1 μB, three bulk moduli were 24 to 43% below the measured ones, and the rest within 18%.", "The remaining notes are on the crystal's structure and ground state.", "r²SCAN puts the magnetic metals Cr, Fe and Co too low in energy beside many of their compounds, so one that has been made can seem unstable, most of all where that element is among its competing phases.", "r²SCAN can give a metal moments that are too large, or that the real one lacks, and can choose the wrong order.", "r²SCAN's large moments on Cr made several metals' volumes over 5% too large in our tests."], "structure": {"cell": {"a": 2.979, "b": 12.691, "c": 4.235}, "sites": [["Cr", "2a", 0, 0, 0], ["Cr", "4i", 0, 0.3332, 0], ["Cr", "4j", 0, 0.1672, 0.5], ["Mn", "2c", 0.5, 0, 0.5]], "relaxed_in": "r²SCAN", "starting_structure": "a calculated one from the Alexandria database"}, "values": {"log_moment_slope_with_log_volume": 1.57, "hydrostatic_bulk_modulus_GPa": 74.9}, "ground_state": {"method": "r²SCAN", "program": "dft", "energy_above_hull_meV_per_atom": 31, "magnetic_order": "antiferromagnetic"}, "notes_on_the_results": {"notes": ["With 2% less and more volume (steps of 0.02 in ln V), and the shape and atoms relaxed, in the same magnetic order, the pressure changes by +1.44 and −1.56 GPa, which is a bulk modulus of 74.9 GPa. Each 1% of volume changes a by 0.25%, b by 0.38% and c by 0.36%.", "The integral of the spin density's size, which is 3.01 μB per atom, changes by −3.35% when squeezed and by +2.93% when stretched, so d ln m/d ln V is 1.57."]}, "run_times": {"this_property": ["r²SCAN relaxation in a fixed cell, 8 runs (12 atoms, 540 k-points, spin-polarised): from 23 s (1 step) to 40 s (3 steps) on 16 vCPUs (Intel Xeon), summing to 4.1 min."]}}